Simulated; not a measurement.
{"formula": "MoSe2", "space_group": "P6_3/mmc", "property": "surface energy and band edges", "of": {"face": "(0 0 0 1)", "termination": "Se, with Mo at 1.66 Å beneath it as cut"}, "method": {"name": "r²SCAN+rVV10 on a slab, with HSE06 for the band edges that are marked so", "program": "dft", "known_error": "In our tests on ten faces, ionisation energies were on average 0.4 eV off in HSE06 and 0.8 in r²SCAN, and up to 1.1 and 1.7 too low (MgO), and seven faces' affinities 0.3 and 0.4 eV off on average, and up to 0.9 and 1.2; the surface energy is untested."}, "notes": ["Layers, chains or molecules can stay where the learned potential left them, with forces under the limit, so the outer atoms' moves are unsure.", "The cut breaks no bond between nearest neighbours.", "The slab is bare and stoichiometric. A learned potential (PET-OMat) chose its cut and starting positions, from which r²SCAN+rVV10 relaxed it, with its middle held. A reconstruction may have been missed."], "caution": "The crystal's structure or ground state is in some doubt; see the notes after the results.", "structure": {"cell": {"a": 3.305, "c": 13.092}, "sites": [["Mo", "2c", "1/3", "2/3", 0.25], ["Se", "4f", "1/3", "2/3", 0.6234]], "relaxed_in": "r²SCAN+rVV10", "starting_structure": "a calculated one from the Materials Project", "slab": {"atoms": 12, "thickness_A": 26.2, "surface_cell": {"a": 3.31, "b": 3.31, "gamma": 120.0}}}, "values": {"surface_energy_J_per_m2": 0.19, "cleavage_energy_meV_per_A2": 24.1, "ionisation_energy_eV": 5.19, "electron_affinity_eV": 4.21, "ionisation_energy_hse06_eV": 5.37, "electron_affinity_hse06_eV": 3.98, "gap_at_face_eV": 0.98, "tensile_surface_stress_averaged_over_directions_N_per_m": 0.0, "outer_atoms_move_out_from_slab_middle_A": {"Se": 0.01}}, "ground_state": {"method": "r²SCAN+rVV10", "program": "dft", "energy_above_hull_meV_per_atom": 0, "magnetic_order": "none"}, "notes_on_the_results": {"notes": ["The remaining notes are on the crystal's structure and ground state.", "At its size, the gap in r²SCAN+rVV10 is typically 20 to 40% too narrow, by our tests, and can be under half the real one."]}, "run_times": {"this_property": ["The learned potential PET-OMat, first guess at the structure, which DFT may not use (6 atoms): 11 s on 4 vCPUs (AMD EPYC).", "The learned potential PET-OMat, screening and relaxations of candidate slabs (at most 128 atoms, 14 faces): 4.5 min on 16 vCPUs (AMD EPYC).", "r²SCAN+rVV10 relaxation in a fixed cell (6 atoms, 49 k-points, cell with vacuum, 5 steps): 28 s on 4 vCPUs (AMD EPYC).", "r²SCAN+rVV10 relaxation in a fixed cell (12 atoms, 49 k-points, cell with vacuum, 2 steps): 12 s on 16 vCPUs (AMD EPYC).", "r²SCAN+rVV10 single point, 4 runs: from 5 s (6 atoms, 25 k-points, cell with vacuum) to 18 s (12 atoms, 81 k-points, cell with vacuum) on 4 vCPUs, summing to 49 s.", "r²SCAN+rVV10 single point with band energies, 3 runs: from 5 s (6 atoms, 128 k-points, bands at 1 k-point) to 21 s (12 atoms, 81 k-points, bands at 19 k-points, cell with vacuum) on 4 vCPUs (AMD EPYC), summing to 31 s.", "HSE06 single point with band energies (6 atoms, 128 k-points, bands at 2 k-points): 72 s on 16 vCPUs (Intel Xeon).", "HSE06 single point, 2 runs (6 atoms): 10 s (25 k-points, cell with vacuum) and 14 s (128 k-points) on 16 vCPUs.", "Together these used 1.8 vCPU-hours."]}}